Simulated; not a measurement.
{"property": "how strain changes a hop's barrier", "host": "bcc Ta", "formula": "Ta", "defect": "an interstitial F", "symbol": "F_i", "method": "Plane-wave PAW DFT, in a supercell of 128 sites with 4×4×4 k-points, Methfessel–Paxton smearing of 0.2 eV and the defect's own symmetry, at 0 K and without vibrations, dispersion or spin–orbit coupling. The starts are the lowest form and the highest saddle of the lowest path for long-range travel that a search with elastic bands had found in r²SCAN, without strain and with an older build. PBEsol relaxed the atoms to 0.005 eV/Å without strain, and to 0.01 at each strain of the series. The saddle, to twice those forces, came from a minimum-mode search on 2×2×2 k-points that tested its curvature and order once but not its ends, and was mostly followed by relaxations across that mode and our own Newton steps along it. r²SCAN and RPBE each moved the atoms again, without strain. Each method has its own lattice and elastic constants, and its cutoff's middle is 510 eV in PBEsol, 570 eV in r²SCAN and 510 eV in RPBE. Each relaxed cell was searched for lower electronic states of that symmetry. A strained one starts from the unstrained structure and magnetic order, so another form may come lower under strain. Dipoles come from the stress less the perfect supercell's, averaged over the defect's own symmetry.", "known_error": "This kind missed its check against measurements. The main methods missed five measured migration volumes, all small and four of them in metals, by 93% of their mean size on average, and one in its sign. PBEsol came within 15% on average of ten activation volumes of diffusion in Cu, Ag, Au and Al, but those are mostly the vacancy's formation. Five interstitials' anisotropies at rest in bcc metals came within 4% on average, though four were measured only as one range. No compound or saddle's anisotropy was checked. The k-mesh suits the barrier and the migration volume, in which its error mostly cancels, but is coarse for each state's own relaxation volume and dipole. ", "definitions": "Strain and stress are positive in tension. The conventional cell's a lies along x and its b in the plane of x and y, and tensors are listed as xx, yy, zz, yz, xz and xy. The elastic dipole is minus the formation energy's slope in the strain, with the atoms' chemical potentials fixed. The relaxation volume is that energy's slope in the pressure, where 1 Å³ is 6.24 meV/GPa. It's the crystal's change of volume at a fixed number of sites. An atom's listed neighbours are only its nearest, and may leave out bonds that are over about a tenth longer. The barrier is the saddle's energy over the lowest form's, which needn't lie beside it, and leaves out the defect's formation. The migration dipole is the saddle's less the mean over the lowest form's orientations, and a positive migration volume means that pressure raises the barrier. Under biaxial strain the crystal is a film on the named plane with a free face, and under uniaxial stress a bar along the named direction with free sides, both by linear elasticity. Slopes are for the printed orientation under each equivalent plane or direction. The series takes at each sign the one that lowers the energy most, as if the defect could turn, and does so for the form and the saddle separately, so it gives the easiest copy of this hop, which needn't be enough for long-range travel. The barrier's slopes hold only while a strain splits the lowest form's orientations by less than kT.", "notes": [], "host_crystal": {"space_group": "Im-3m", "a_b_c_Å": {"PBEsol": [3.281, 3.281, 3.281], "r²SCAN": [3.304, 3.304, 3.304], "RPBE": [3.339, 3.339, 3.339]}, "volume_per_atom_Å3": {"PBEsol": 17.65, "r²SCAN": 18.04, "RPBE": 18.61}, "bulk_modulus_GPa": {"PBEsol": 206, "r²SCAN": 201, "RPBE": 186}, "elastic_constants_in_PBEsol_GPa": {"C11": 286, "C12": 166, "C44": 77}}, "lowest_form": {"structure_in_PBEsol": {"point_group_within_0.04_Å": "4/mmm", "in_words": "One F lies between the sites, with 2 Ta at 2.05 Å and 4 Ta at 2.39 Å. The host's other largest moves are Ta by 0.42 Å and Ta by 0.42 Å.", "nearest_atoms_Å": ["F 0.00 0.00 0.00", "Ta 0.00 2.05 0.00", "Ta 0.00 -2.05 0.00", "Ta 1.69 0.00 1.69", "Ta -1.69 0.00 1.69", "Ta -1.69 0.00 -1.69", "Ta 1.69 0.00 -1.69"]}, "Bader_charges_and_volumes_in_PBEsol": "F -0.87 e and 8.0 Å³", "elastic_dipole_eV": {"PBEsol": [10.6, 17.3, 10.6, 0.0, 0.0, 0.0], "r²SCAN": [10.1, 16.3, 10.1, 0.0, 0.0, 0.0], "RPBE": [11.0, 16.3, 11.0, 0.0, 0.0, 0.0]}, "relaxation_volume_Å3": {"PBEsol": 10.0, "r²SCAN": 9.7, "RPBE": 11.0}}, "saddle": {"structure_in_PBEsol": {"point_group_within_0.04_Å": "-42m", "in_words": "One F lies between the sites, with 4 Ta at 2.10 Å.", "nearest_atoms_Å": ["F 0.00 0.00 0.00", "Ta -1.88 0.00 -0.92", "Ta 0.00 1.88 0.92", "Ta 0.00 -1.88 0.92", "Ta 1.88 0.00 -0.92"]}, "Bader_charges_and_volumes_in_PBEsol": "F -0.87 e and 8.0 Å³", "elastic_dipole_eV": {"PBEsol": [15.4, 15.4, 13.4, 0.0, 0.0, 0.0], "r²SCAN": [15.3, 15.3, 13.0, 0.0, 0.0, 0.0], "RPBE": [15.2, 15.2, 13.2, 0.0, 0.0, 0.0]}, "relaxation_volume_Å3": {"PBEsol": 11.5, "r²SCAN": 11.6, "RPBE": 12.5}}, "hop": {"largest_moves_between_its_ends": "F by (0.0, 0.0, -1.6) Å", "barrier_eV": {"PBEsol": 0.44, "r²SCAN": 0.49, "RPBE": 0.4}, "migration_dipole_eV": {"PBEsol": [2.6, 2.6, 0.6, 0.0, 0.0, 0.0], "r²SCAN": [3.1, 3.1, 0.8, 0.0, 0.0, 0.0], "RPBE": [2.4, 2.4, 0.4, 0.0, 0.0, 0.0]}, "migration_volume_Å3": {"PBEsol": 1.5, "r²SCAN": 1.9, "RPBE": 1.5}, "slopes_of_the_barrier": {"meV_per_%_of_biaxial_strain": {"(1 1 0), (1 -1 0)": {"PBEsol": -5, "r²SCAN": -7, "RPBE": -4}, "(1 0 -1), (1 0 1), (0 1 -1), (0 1 1)": {"PBEsol": -25, "r²SCAN": -30, "RPBE": -24}}, "meV_per_%_of_strain_under_uniaxial_stress": {"[1 0 0], [0 1 0]": {"PBEsol": -14, "r²SCAN": -16, "RPBE": -13}, "[0 0 1]": {"PBEsol": 13, "r²SCAN": 15, "RPBE": 14}}}, "classical_rates_with_an_assumed_prefactor_of_1e13_per_s": {"at_400_°C": {"log10_of_hops_per_s": {"PBEsol": 9.7, "r²SCAN": 9.3, "RPBE": 10.0}, "factor_at_1_GPa_of_pressure": {"PBEsol": 0.85, "r²SCAN": 0.82, "RPBE": 0.85}, "range_of_the_methods_in_decades": 0.7}}}, "agreement_of_the_methods": "Each of the defect's volumes and slopes has 3 methods. Of the 6 that aren't close to zero, they agree on every sign, and their range is a median 16% of the largest size.", "series_in_PBEsol": {"hydrostatic_pressure": {"volume_change_%": [-1.5, 0.0, 1.5], "pressure_GPa": [3.18, 0.0, -2.99], "lowest_form": {"mean_distance_from_F_to_its_2_nearest_Ta_Å": [2.045, 2.053, 2.062]}, "saddle": {"mean_distance_from_F_to_its_4_nearest_Ta_Å": [2.084, 2.095, 2.106]}, "barrier_eV": [0.467, 0.438, 0.409]}, "biaxial_strain_on_(1 1 0)_unless_another_is_named": {"strain_%": [-2.0, -1.0, 0.0, 1.0, 2.0], "stress_GPa": [-6.45, -3.11, 0.0, 2.81, 5.25], "volume_change_per_unit_strain": 0.96, "lowest_form": {"plane": ["(1 1 0)", "(1 1 0)", null, "(1 0 -1)", "(1 0 -1)"], "mean_distance_from_F_to_its_2_nearest_Ta_Å": [2.051, 2.052, 2.053, 2.066, 2.079]}, "saddle": {"plane": ["(1 1 0)", "(1 1 0)", null, "(1 0 -1)", "(1 0 -1)"], "mean_distance_from_F_to_its_4_nearest_Ta_Å": [2.088, 2.091, 2.095, 2.104, 2.115]}, "barrier_eV": [0.491, 0.465, 0.438, 0.446, 0.437]}, "uniaxial_stress_along_[1 0 0]_unless_another_is_named": {"strain_%": [-1.0, 0.0, 1.0], "stress_GPa": [-1.66, 0.0, 1.61], "volume_change_per_unit_strain": 0.26, "lowest_form": {"direction": ["[1 0 0]", null, "[0 1 0]"], "mean_distance_from_F_to_its_2_nearest_Ta_Å": [2.056, 2.053, 2.065]}, "saddle": {"direction": ["[0 0 1]", null, "[1 0 0]"], "mean_distance_from_F_to_its_4_nearest_Ta_Å": [2.097, 2.095, 2.099]}, "barrier_eV": [0.454, 0.438, 0.484]}}, "run_times": ["PBEsol relaxation and search for lower states of the perfect supercell, in the DFT code (128 atoms): 271 s on 32 vCPUs (AMD EPYC).", "PBEsol relaxation and search for lower states, in the DFT code (129 atoms): 740 s on 32 vCPUs (AMD EPYC).", "PBEsol relaxations and searches for lower states under strain of the perfect supercell, in the DFT code, 6 runs (128 atoms): 376 to 1,703 s each on 32 vCPUs (AMD EPYC).", "PBEsol relaxations and searches for lower states under strain, in the DFT code, 3 runs (129 atoms): 1,633 to 4,412 s each on 32 vCPUs (AMD EPYC, Intel Xeon).", "PBEsol relaxations and searches for lower states under strain, in the DFT code, in which at least one calculation stopped for want of memory (129 atoms): 2,464 s on 32 vCPUs (Intel Xeon).", "PBEsol saddle search, in the DFT code (129 atoms): 2,464 s on 32 vCPUs (Intel Xeon).", "PBEsol saddle search and search for lower states, in the DFT code (129 atoms): 712 s on 32 vCPUs (AMD EPYC).", "PBEsol saddle searches and searches for lower states under strain, in the DFT code, 3 runs (129 atoms): 2,116 to 21,117 s each on 32 vCPUs (Intel Xeon).", "PBEsol saddle searches and searches for lower states under strain, in the DFT code, in which at least one calculation stopped for want of memory, 2 runs (129 atoms): 753 to 1,411 s each on 32 vCPUs (AMD EPYC).", "r²SCAN relaxation and search for lower states of the perfect supercell, in the DFT code (128 atoms): 339 s on 32 vCPUs (AMD EPYC).", "r²SCAN relaxation and search for lower states, in the DFT code (129 atoms): 2,282 s on 32 vCPUs (AMD EPYC 9755).", "r²SCAN saddle search and search for lower states, in the DFT code (129 atoms): 1,747 s on 32 vCPUs (Intel Xeon).", "RPBE relaxation and search for lower states of the perfect supercell, in the DFT code (128 atoms): 227 s on 32 vCPUs (AMD EPYC).", "RPBE relaxation and search for lower states, in the DFT code (129 atoms): 1,354 s on 32 vCPUs (AMD EPYC 9755).", "RPBE saddle search and search for lower states, in the DFT code (129 atoms): 1,014 s on 32 vCPUs (Intel Xeon)."]}